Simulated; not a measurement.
{"formula": "SrY5", "space_group": "Amm2", "property": "magnetic moments under pressure", "method": {"name": "r²SCAN, from cells of slightly less and more volume with the shape and atoms relaxed, at 0 K", "program": "dft", "known_error": "In our tests of r²SCAN on three strongly magnetic metals, the net moment's fall with pressure was within 12% of the measured one in two of them, but three times too small in YFe₂, and in 29 crystals whose d ln m/d ln V was 1 or more, another meta-GGA found no magnetic order in half, and typically differed by a factor of two in the rest."}, "notes": ["The remaining notes are on the crystal's structure and ground state.", "r²SCAN can give a metal moments that are too large, or that the real one lacks, and can choose the wrong order."], "structure": {"cell": {"a": 6.037, "b": 3.686, "c": 19.438}, "sites": [["Sr", "2a", 0, 0, 0], ["Y", "2a", 0, 0, 0.3275], ["Y", "2a", 0, 0, 0.6715], ["Y", "2b", 0.5, 0, 0.1128], ["Y", "2b", 0.5, 0, 0.4377], ["Y", "2b", 0.5, 0, 0.7759]], "relaxed_in": "r²SCAN", "starting_structure": "a calculated one from the Alexandria database"}, "values": {"log_moment_slope_with_log_volume": 0.33, "hydrostatic_bulk_modulus_GPa": 34.0}, "ground_state": {"method": "r²SCAN", "program": "dft", "energy_above_hull_meV_per_atom": 101, "magnetic_order": "ferromagnetic"}, "notes_on_the_results": {"notes": ["With 2% less and more volume (steps of 0.02 in ln V), and the shape and atoms relaxed, in the same magnetic order, the pressure changes by +0.70 and −0.66 GPa, which is a bulk modulus of 34.0 GPa. Each 1% of volume changes a by 0.37%, b by 0.31% and c by 0.32%.", "The integral of the spin density's size, which is 0.76 μB per atom, changes by −0.73% when squeezed and by +0.61% when stretched, so d ln m/d ln V is 0.33. The net moment changes by −0.025 and +0.019 μB per formula unit."]}, "run_times": {"this_property": ["r²SCAN relaxation in a fixed cell, 8 runs (6 atoms, 450 k-points, spin-polarised): from 37 s (1 step) to 84 s (3 steps) on 16 vCPUs (Intel Xeon), summing to 7.0 min."]}}